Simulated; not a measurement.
{"formula": "DyNiBi", "space_group": "F-43m", "property": "infrared spectrum", "method": {"name": "r²SCAN, from the harmonic vibrations at Γ and the Born charges", "program": "our DFT code", "known_error": "In our tests of r²SCAN on 200 measured infrared and Raman lines of 41 crystals, half of the frequencies were within 1.6% and nine in ten within 7%, soft ones worst, but no intensity was compared with a measurement; none of those tests used our PAW files with 4f in the core."}, "notes": ["By symmetry, the optical modes are 2T2, seen in both Raman and infrared spectra.", "Only a few kinds of bond are examined in naming a mode's motion, so it may also stretch others.", "The lines are at their harmonic, transverse frequencies. Stability away from Γ wasn't calculated. Intensities are areas, averaged over directions and for a mole of the formula as it's written. A relative one has the largest as 100. Only the main shares of the kinetic energy are given.", "The values leave out spin–orbit coupling.", "The remaining notes are on the crystal's structure and ground state.", "Dy is calculated as trivalent, with its 4f electrons held in the core, so their moment and levels are left out. Its PAW file is pslibrary's, regenerated with an added f projector that was set by agreement with VASP.", "Without spin–orbit coupling, the gap in r²SCAN of a compound of Pb, Bi or Po can be far wider than the real one, as it is in PbTe and Bi₂Te₃.", "The ground state's values with spin–orbit coupling are our DFT code's without it, plus the changes that VASP finds in r²SCAN, since our DFT code can't add it with our PAW files that hold 4f electrons in the core."], "caution": "The crystal's structure or ground state is in some doubt; see the notes after the results.", "structure": {"cell": {"a": 6.428}, "sites": [["Dy", "4a", 0, 0, 0], ["Ni", "4c", 0.25, 0.25, 0.25], ["Bi", "4b", 0.5, 0.5, 0.5]], "relaxed_in": "r²SCAN", "starting_structure": "a calculated one from the Materials Project"}, "values": {"infrared_active_lines": 2, "strongest_line_cm-1": 166, "its_intensity_km_per_mol": 292, "total_intensity_km_per_mol": 304, "highest_polar_longitudinal_frequency_cm-1": 177, "lines": [{"frequency_cm-1": 135, "symmetry": "T2", "relative_intensity": 4, "raman_active": true, "kinetic_energy": "Bi 49%, Dy 48%"}, {"frequency_cm-1": 166, "symmetry": "T2", "relative_intensity": 100, "raman_active": true, "kinetic_energy": "Ni 84%", "motion": "stretches Ni–Bi"}]}, "ground_state": {"method": "r²SCAN", "program": "our DFT code", "energy_above_hull_meV_per_atom": 0, "magnetic_order_without_4f_moments": "none"}, "notes_on_the_results": {"notes": ["The Born charges, as means over directions and each element's atoms, are 2.06 for Dy, −2.14 for Ni and 0.08 for Bi. A flat surface's strongest phonon polariton, at which the permittivity is −1, lies at 176 cm⁻¹.", "The remaining notes are on the crystal's structure and ground state.", "The ground state's band edges weren't searched for again with spin–orbit coupling, so its gap with that may be too wide."]}, "run_times": {"this_property": ["Our DFT code, r²SCAN DFPT Γ-point phonons, permittivity and Born charges with their ground state (3 atoms, 7×7×7 k-mesh, 10×10×10 non-uniform k-mesh for the field's response in a reduced basis): 2.0 min on 4 vCPUs (AMD EPYC)."]}}